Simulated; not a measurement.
{"step": "CH3* → CH2* + H*", "face": "Mo₃Si(110)", "about": "Part of a network of reactions for the thermal atomic layer deposition of Mo3Si on itself. The slab was cut from the crystal at rev-vdW-DF2's lattice (a = 4.891 Å), and is 6.7 Å thick, with its lowest 44% of atoms held and Si outermost. In rev-vdW-DF2 it had the lowest surface energy of 15 endings of 5 low-index faces that aren't polar, each in its smallest cell, at chemical potentials midway between those of the film's equilibria with its two neighbouring solids. In rev-vdW-DF2's tests of this slab with Cl, CO and an adatom, a finer k-mesh than the energies' moved an energy of adsorption by up to 0.008 eV (0.5%), a wider cell (where the site was the same) by 0.005 eV (0.3%), and more held layers by 0.05 eV (3.1%), where the percentages are of those energies' mean size.", "method": "Plane-wave PAW DFT in our DFT code. rev-vdW-DF2 made the structures and vibrations, from starts that learned potentials proposed, and r²SCAN+rVV10, optB88-vdW and RPBE are single points on those structures. optB88-vdW is close kin to rev-vdW-DF2, so their agreement shows little, and RPBE has no dispersion, so it binds large fragments too weakly. A star marks what is adsorbed. Each fragment is alone in its cell on a clean face, where a film that grows is crowded and rough. Energies are electronic, with no zero-point energy unless they say so. The slab is Mo48Si24, with its lowest 32 atoms held, in a cell of 1.35 nm² by 22.5 Å, with a dipole correction. Its k-mesh is 2×2 shifted for structures and 3×3 shifted for energies, which are extrapolated from a Gaussian smearing of 0.2 eV. Each energy had a search for lower electronic states. rev-vdW-DF2's also tested for a magnet, and the other methods have spin only where it found one. Wavenumbers are with the slab held still, so by the reduced mass the stretch of a bond to one of its atoms is too low, by up to about half where that atom is much the lighter. Reactants and products are each at their lowest found, and apart, from runs that aren't among those timed here. Atoms count as bonded within 1.22 times the sum of their covalent radii plus 0.1 Å, and hollows of different stacking aren't told apart.", "search": "The learned potential PET-MAD began 18 scans and 40 guesses with the bonds half made, and refined the lowest, which it also tried at 24 other places. Another learned potential climbed from 32 copies of the lowest tops. DFT tried 3 of the lowest paths, and a lower one may exist. Moves between sites and conformers are taken to be faster than the step. One calculator jumped between all these structures, which is the likely cause of any warning on its trajectory's energy.", "known_errors": ["Against 15 barriers of small molecules on Ru, Rh, Ir and NiAl, derived from measurements (three are those of functionals that match molecular beams, one of them RPBE), the mean absolute error was 0.41 eV (46% of the mean size) in rev-vdW-DF2, 0.50 (55%) in r²SCAN+rVV10, 0.35 (39%) in optB88-vdW and 0.16 (18%) in RPBE. On average rev-vdW-DF2 put the 7 from the gas 0.56 eV (77%) too low, the 5 splittings on the surface 0.29 eV (31%) too low and the 3 recombinations 0.28 eV (22%) too high. In rev-vdW-DF2, 29 differences between them of over 0.2 eV (0.87 on average) were 58% off, and 86% had the right sign. So rev-vdW-DF2 missed our pass mark (0.2 eV and 25%, with differences under 50% off and 85% right in sign). RPBE met it. Trends between faces are barely tested. No measured case had a halogen, a precursor or a large ligand, or was on Mo or a silicide.", "A random 162 steps were searched again on PET-MAD alone, about three times as hard and from another seed. In rev-vdW-DF2 its top was over 0.1 eV lower (about 14% of a typical barrier) in 24, and that much higher in 11. Only 10 of the lower ones were converged saddles that lead to the products, and those were at most 0.5 eV lower.", "As a test of the program alone, VASP made r²SCAN+rVV10 single points on the same structures for 1099 steps of smaller fragments without spin. Its barriers differed from our DFT code's by a mean 0.004 eV (0.6% of their mean size), and by at most 0.03."], "outcome": "The top is a saddle that was converged on DFT's forces, with a negative curvature along its mode. DFT relaxations from its two sides gave the structures before and after it. Those could stop at 0.05 eV/Å, so either may be a shelf and no true minimum.", "top_above_the_reactants_eV": {"rev-vdW-DF2": 0.87, "r²SCAN+rVV10": 0.94, "optB88-vdW": 0.94, "RPBE": 1.08, "range": "0.21 eV, 22% of their mean size (0.07 eV without RPBE)"}, "reaction_energy_eV": {"rev-vdW-DF2": 0.63, "r²SCAN+rVV10": 0.65, "optB88-vdW": 0.71, "RPBE": 0.88, "range": "0.25 eV, 35% of their mean size (0.08 eV without RPBE)", "signs": "agree"}, "rates": {"about": "By transition-state theory, at kT/h over the highest in free energy of the top and the two sides, with no tunnelling, diffusion or count of equivalent paths. Where two fragments meet, a constant is per site, and is to be multiplied by both coverages. The adsorbate's atoms vibrate harmonically on a rigid slab, with imaginary modes and those under 50 cm⁻¹ raised to that, which understates the entropy of what is loosely bound.", "°C": [200, 300, 400], "forward": {"rev-vdW-DF2_zero_point_change_to_the_top_eV": -0.13, "rev-vdW-DF2_prefactor_over_the_top_at_300_°C_per_s": "4.8e+11", "log10_rate_constant_per_s": {"rev-vdW-DF2": [3.8, 5.2, 6.2], "r²SCAN+rVV10": [3.1, 4.6, 5.7], "optB88-vdW": [3.0, 4.5, 5.6], "RPBE": [1.6, 3.4, 4.6], "range": [2.2, 1.8, 1.6], "range_without_RPBE": [0.8, 0.7, 0.6]}}, "backward": {"rev-vdW-DF2_zero_point_change_to_the_top_eV": -0.03, "rev-vdW-DF2_prefactor_over_the_top_at_300_°C_per_s": "1.2e+13", "log10_rate_constant_per_s": {"rev-vdW-DF2": [10.8, 11.3, 11.6], "r²SCAN+rVV10": [10.3, 10.8, 11.2], "optB88-vdW": [10.8, 11.3, 11.6], "RPBE": [11.3, 11.6, 11.9], "range": [1.0, 0.8, 0.7], "range_without_RPBE": [0.5, 0.5, 0.4]}}}, "in_rev-vdW-DF2": {"apart": {"CH3*": "C to 1 Si", "CH2*": "C to 1 Mo and 1 Si", "H*": "H to 3 Mo"}, "along_the_path": {"before": {"eV_against_the_top_on_the_structures_mesh": -0.86, "parting_C1–H3_Å": 1.1, "bonded": "C to 1 Si"}, "top": {"eV_against_the_top_on_the_structures_mesh": 0.0, "parting_C1–H3_Å": 1.76, "bonded": "C to 1 Mo and 1 Si; H to 1 Mo"}, "after": {"eV_against_the_top_on_the_structures_mesh": -0.21, "parting_C1–H3_Å": 2.39, "bonded": "C to 1 Mo and 1 Si; H to 1 Mo and 1 Si"}}, "at_the_top": {"bonds_to_the_slab_Å": {"C1–Si(s)": [1.88], "C1–Mo(s)": [2.34], "H3–Mo(s)": [1.78]}, "own_bonds_Å": {"C1–H2": 1.1, "C1–H4": 1.09}, "bader_charge_e": -1.0, "bader_charges_e": {"C1": -0.91, "H2": 0.04, "H3": -0.16, "H4": 0.04}, "work_function_eV": {"clean": 4.7, "with_it": 4.62}, "d_band_centre_of_the_bonded_atoms_when_clean_eV": -0.28, "largest_move_of_a_slab_atom_Å": 0.14, "wavenumbers_cm-1": "871i 177 304 440 580 702 860 922 1338 1650 2980 3060", "structure_Å": "C1 0.00 0.00 1.42; H2 0.36 0.94 1.86; H3 -1.52 0.83 1.09; H4 -0.39 -0.69 2.17; Mo(s) -1.26 0.17 -0.55; Si(s) 1.12 -0.74 0.11"}}, "run_times": ["a search for a fragment's poses with the learned potential PET-MAD (76 atoms): 110 s on 16 vCPUs (AMD EPYC).", "a search for a step's saddles with the learned potential PET-MAD (76 atoms): 847 s on 16 vCPUs (AMD EPYC).", "rev-vdW-DF2 search for a saddle and its ends in our DFT code, with the learned potential PET-MAD choosing the steps (76 atoms): 1,028 s on 16 vCPUs (AMD EPYC).", "rev-vdW-DF2 relaxation of a slab in our DFT code (72 atoms): 31 s on 16 vCPUs (AMD EPYC).", "rev-vdW-DF2 single point on a slab in our DFT code, with a search for lower electronic states, 3 runs (72 to 76 atoms): 19 to 663 s each on 16 vCPUs (AMD EPYC, Intel Xeon).", "r²SCAN+rVV10 single point on a slab in our DFT code, with a search for lower electronic states, 2 runs (72 to 76 atoms): 95 to 233 s each on 16 vCPUs (AMD EPYC).", "optB88-vdW single point on a slab in our DFT code, with a search for lower electronic states, 2 runs (72 to 76 atoms): 30 to 77 s each on 16 vCPUs (AMD EPYC).", "RPBE single point on a slab in our DFT code, with a search for lower electronic states, 2 runs (72 to 76 atoms): 39 to 53 s each on 16 vCPUs (AMD EPYC).", "searches for saddles and their ends with a learned potential, and not DFT (76 atoms): 21 s on one shared H100.", "rev-vdW-DF2 force constants of an adsorbate by finite differences in our DFT code (76 atoms): 405 s on 16 vCPUs (AMD EPYC)."]}